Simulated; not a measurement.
{"formula": "Pb3(AsO4)2", "space_group": "R-3m", "property": "electric field gradients and quadrupole couplings", "method": {"name": "r²SCAN", "program": "dft", "known_error": "In our tests on 74 crystals, 83 quadrupole couplings of various elements lay typically 10% from the measured ones, and within 25% four times in five, though small ones can be far off."}, "notes": ["The gradients are for atoms at rest. Vzz is the tensor's principal value of largest size. A coupling is the size of eQVzz/h, for the isotope's tabulated quadrupole moment Q (Stone, IAEA, INDC(NDS)-0833, 2021). A site's number counts its element's sites in the structure's order.", "Spin–orbit coupling is left out, which can move the gradients at and beside Pb. In our tests it moved some heavy elements' by next to nothing, and Bi's in Bi₂Se₃ by over half.", "We haven't compared a gradient at Pb1 and Pb2 with measurement, so the known error doesn't cover it.", "The remaining notes are on the crystal's structure and ground state.", "The gap in r²SCAN is typically 20 to 30% too narrow, by our tests.", "With spin–orbit coupling a gap in r²SCAN is usually too narrow, so it needn't be nearer the real one than the gap without."], "values": {"sites": {"Pb1": {"Vzz_1e21_V_per_m2": -19.5, "asymmetry": 0.0}, "Pb2": {"Vzz_1e21_V_per_m2": -13.2, "asymmetry": 0.0}, "As": {"Vzz_1e21_V_per_m2": -0.035, "asymmetry": 0.0, "Vzz_axis": "along c (towards a neighbouring O)", "isotope": "75As", "quadrupole_coupling_size_MHz": 0.265, "highest_NQR_line_MHz": 0.133}, "O1": {"Vzz_1e21_V_per_m2": 13.5, "asymmetry": 0.0, "isotope": "17O", "quadrupole_coupling_size_MHz": 8.37, "highest_NQR_line_MHz": 2.51}, "O2": {"Vzz_1e21_V_per_m2": 11.3, "asymmetry": 0.15, "isotope": "17O", "quadrupole_coupling_size_MHz": 6.97, "highest_NQR_line_MHz": 2.08}}}, "structure": {"cell": {"a": 5.658, "c": 20.4}, "sites": [["Pb", "3a", 0, 0, 0], ["Pb", "6c", 0, 0, 0.2069], ["As", "6c", 0, 0, 0.4044], ["O", "6c", 0, 0, 0.3219], ["O", "18h", 0.1703, 0.8297, 0.0989]], "relaxed_in": "r²SCAN", "starting_structure": "a calculated one from the Materials Cloud three-dimensional crystals database, as copied in the data set Massive Atomic Diversity"}, "ground_state": {"method": "r²SCAN", "program": "dft", "energy_above_hull_meV_per_atom": 22, "magnetic_order": "none"}, "notes_on_the_results": {"notes": ["By Löwdin's projections, As's p orbital along the axis of Vzz holds 0.67 electrons, and the two across it 0.68 each on average. These counts move charge from anions to cations, so they compare only between sites with like neighbours, and to about 0.03 electron. In our tests an imbalance of under 0.2 electron followed the gradient poorly.", "The remaining notes are on the crystal's structure and ground state.", "The crystal lies 22 meV per atom above another structure of this formula, a measured one (COD 8103732) in space group P2_1/c."]}, "run_times": {"this_property": ["r²SCAN single point with electric field gradients (13 atoms, 245 k-points): 11 s on 4 vCPUs (AMD EPYC).", "r²SCAN single point (13 atoms, 245 k-points): 13 s on 4 vCPUs (AMD EPYC).", "Together these used 96 vCPU-seconds."]}}